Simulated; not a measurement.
{"fragment": "CH3NC(CH3)NCH2", "formula": "C4H8N2", "face": "Ir(111)", "about": "Part of a network of reactions for the thermal atomic layer deposition of Ir on itself. The slab was cut from the crystal at rev-vdW-DF2's lattice (a = 3.859 Å), and is 11.1 Å thick, with its lowest 67% of atoms held. In rev-vdW-DF2's tests of this slab with Cl, CO and an adatom, a finer k-mesh than the energies' moved an energy of adsorption by up to 0.02 eV (1.0%), a wider cell (where the site was the same) by 0.05 eV (2.3%), and more held layers by 0.06 eV (2.9%), where the percentages are of those energies' mean size.", "method": "Plane-wave PAW DFT. rev-vdW-DF2 made the structures and vibrations, from starts that learned potentials proposed, and r²SCAN+rVV10, optB88-vdW and RPBE are single points on those structures. optB88-vdW is close kin to rev-vdW-DF2, so their agreement shows little, and RPBE has no dispersion, so it binds large fragments too weakly. A star marks what is adsorbed. Each fragment is alone in its cell on a clean face, where a film that grows is crowded and rough. Energies are electronic, with no zero-point energy unless they say so. The slab is Ir96, with its lowest 64 atoms held, in a cell of 1.03 nm² by 30 Å, with a dipole correction. Its k-mesh is 2×2 shifted for structures and 3×3 shifted for energies, which are extrapolated from a Gaussian smearing of 0.2 eV. Each energy had a search for lower electronic states. rev-vdW-DF2's also tested for a magnet, and the other methods have spin only where it found one. Free molecules and solids were relaxed in rev-vdW-DF2 too, in cells and meshes of their own, and each method has one cutoff for them and the slab. Atoms count as bonded within 1.22 times the sum of their covalent radii plus 0.1 Å, and hollows of different stacking aren't told apart. Wavenumbers are with the slab held still, so by the reduced mass the stretch of a bond to one of its atoms is too low, by up to about half where that atom is much the lighter.", "search": "The learned potential PET-MAD relaxed 112 starts, which were made by docking it at random sites. It then tried 96 changes to the lowest. Another learned potential relaxed 144 more starts. DFT relaxed 3 of the proposed structures.", "known_errors": ["Against 9 binding energies of H, O and small molecules on Ru, Rh and Ir, derived from measurements, the mean absolute error was 0.33 eV (29% of the mean size) in rev-vdW-DF2, 0.49 (43%) in r²SCAN+rVV10, 0.33 (29%) in optB88-vdW and 0.29 (25%) in RPBE. In rev-vdW-DF2, all of them were too strong. RPBE's error is mostly that of NH₃ and two alkanes, which it binds too weakly or not at all. In rev-vdW-DF2, 7 differences between them of over 0.2 eV (0.61 on average) were 25% off, and 100% had the right sign. So rev-vdW-DF2 missed our pass mark (0.2 eV and 25%, with differences under 50% off and 85% right in sign). Trends between faces are barely tested. No measured case had a halogen, a precursor or a large ligand, or was on Mo or a compound.", "A random 75 early fragments were searched again, about three times as hard and from another seed. In rev-vdW-DF2 that found a state over 0.1 eV lower (3% of a mean formation energy) in 6 of them, by at most 0.8 eV. The larger ones among them had had about 50 to 65 starts on PET-MAD, where later ones have 112."], "adsorption_energy_eV": {"reaction": "CH3NC(CH3)NCH2(g) → CH3NC(CH3)NCH2*", "rev-vdW-DF2": -3.32, "r²SCAN+rVV10": -3.77, "optB88-vdW": -3.23, "RPBE": -1.62, "range": "2.15 eV, 72% of their mean size (0.54 eV without RPBE)", "signs": "agree"}, "formation_energy_eV": {"reaction": "4 CH4(g) + 2 NH3(g) → CH3NC(CH3)NCH2* + 7 H2(g)", "rev-vdW-DF2": 2.82, "r²SCAN+rVV10": 3.14, "optB88-vdW": 2.8, "RPBE": 5.17, "range": "2.37 eV, 68% of their mean size (0.34 eV without RPBE)", "signs": "agree"}, "desorption": {"about": "Whole, by detailed balance with an ideal gas, assuming that every collision sticks with no barrier, on 15 sites a nm². It may react sooner. The adsorbate's atoms vibrate harmonically on a rigid slab, with imaginary modes and those under 50 cm⁻¹ raised to that, which understates the entropy of what is loosely bound.", "°C": [200, 300, 400], "rev-vdW-DF2_zero_point_change_on_adsorbing_eV": 0.09, "free_energy_of_adsorption_at_10_Pa_eV": {"rev-vdW-DF2": [-1.77, -1.46, -1.16], "r²SCAN+rVV10": [-2.23, -1.92, -1.61], "optB88-vdW": [-1.68, -1.37, -1.06], "RPBE": [-0.07, 0.24, 0.55]}, "log10_rate_constant_per_s": {"rev-vdW-DF2": [-14.9, -9.0, -4.8], "r²SCAN+rVV10": [-19.8, -13.0, -8.2], "optB88-vdW": [-13.9, -8.1, -4.1], "RPBE": [3.2, 6.0, 8.0], "range": [23.0, 19.0, 16.2], "range_without_RPBE": [5.9, 4.9, 4.1]}}, "in_rev-vdW-DF2": {"bonded": "C to 1 Ir; N to 2 Ir; N to 1 Ir", "bonds_to_the_slab_Å": {"C1–Ir(s)": [2.11], "N4–Ir(s)": [2.15, 2.15], "N10–Ir(s)": [2.06]}, "own_bonds_Å": {"C1–N4": 1.47, "N4–C5": 1.39, "C5–C6": 1.5, "C5–N10": 1.31, "N10–C11": 1.46}, "bader_charge_e": -0.31, "bader_charges_e": {"C1": 0.19, "N4": -1.01, "C5": 0.98, "C6": 0.03, "N10": -1.08, "C11": 0.33}, "work_function_eV": {"clean": 5.75, "with_it": 4.1}, "d_band_centre_of_the_bonded_atoms_when_clean_eV": -2.13, "largest_move_of_a_slab_atom_Å": 0.11, "wavenumbers_cm-1": "53 62 117 128 163 196 271 274 307 353 377 512 537 557 646 762 816 932 1002 1008 1084 1091 1123 1124 1142 1264 1352 1379 1406 1408 1418 1437 1446 1541 2918 2924 2959 2968 2996 3011 3030 3068", "poses_and_their_eV_above_it_on_the_structures_mesh": [["C to 1 Ir; N to 2 Ir; N to 1 Ir", 0.0], ["C to 1 Ir; N to 1 Ir (×2)", 0.5]], "structure_Å": "C1 0.00 0.00 2.04; H2 -0.21 0.94 2.58; H3 0.70 -0.65 2.59; N4 -1.24 -0.71 1.69; C5 -2.14 -1.22 2.62; C6 -1.87 -1.03 4.08; H7 -0.98 -0.41 4.23; H8 -1.69 -2.00 4.57; H9 -2.72 -0.55 4.58; N10 -3.19 -1.85 2.15; C11 -4.19 -2.43 3.03; H12 -3.91 -2.36 4.09; H13 -4.33 -3.49 2.76; H14 -5.16 -1.92 2.86; Ir(s) 0.70 0.40 0.09; Ir(s) -0.71 -1.99 0.04; Ir(s) -2.08 0.38 0.04; Ir(s) -3.46 -1.99 0.11"}, "run_times": ["a search for a fragment's poses with the learned potential PET-MAD (110 atoms): 1,101 s on 16 vCPUs (Intel Xeon).", "relaxations with a learned potential, and not DFT (110 atoms): 27 s on one shared H100.", "rev-vdW-DF2 relaxation of a slab, 4 runs (96 to 110 atoms): 58 to 395 s each on 16 vCPUs (AMD EPYC).", "rev-vdW-DF2 single point on a slab, with a search for lower electronic states, 3 runs (96 to 110 atoms): 37 to 737 s each on 16 vCPUs (AMD EPYC).", "r²SCAN+rVV10 single point on a slab, with a search for lower electronic states, 2 runs (96 to 110 atoms): 276 to 402 s each on 16 vCPUs (AMD EPYC, Intel Xeon).", "optB88-vdW single point on a slab, with a search for lower electronic states, 2 runs (96 to 110 atoms): 70 to 126 s each on 16 vCPUs (AMD EPYC, Intel Xeon).", "RPBE single point on a slab, with a search for lower electronic states, 2 runs (96 to 110 atoms): 52 to 68 s each on 16 vCPUs (AMD EPYC).", "rev-vdW-DF2 force constants of an adsorbate by finite differences in the DFT code, 3 runs (110 atoms): 832 to 1,782 s each on 16 vCPUs (AMD EPYC, Intel Xeon)."]}